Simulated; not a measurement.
{"formula": "Ca2AgAu3Sn4", "space_group": "P-4m2", "property": "orbital make-up of the electronic states", "method": {"name": "r²SCAN, with Löwdin's projections of the states", "program": "our DFT code", "known_error": "In our tests on 61 crystals, our DFT code and VASP agreed within 0.05 eV on a centre and 1 point on a share nine times in ten, but another choice of orbitals often changes a share by 10 to 60% of itself, and typically moves a centre by 0.1 eV, or by 0.3 for an early metal's d and 0.7 for a metal's p."}, "notes": ["Our DFT code projects the states on free atoms' orbitals, made orthogonal by Löwdin's method, and our own script averages over energy, so counts and shares are approximate.", "A shell's centre is the mean energy of the middle 80% of its filled states, over all its element's atoms, and its marks are the means around their 10% and 90% points. Its count includes its share of the bonds, so a formally empty shell has one too.", "Energies are from the Fermi level, and states are counted down to −12 eV, or −17 for Sn 5s and Sn 5p. A shell may have gaps between its marks, so its centre is a mean and needn't be a level. Weight in a distant band can pull a mark far out, and the centre too.", "Densities of states are of both spins, and are converged to about 5%, except beside narrow peaks and in dips. Those at the Fermi level are averaged over about 0.1 eV, so beside a steep edge they take in its tail.", "The rest of the states lies in shells that aren't named, such as most elements' outer s, or in no orbital, as between the atoms. Most metals' empty p shells aren't projected on, so their neighbours' counts and shares take in part of that weight.", "The empty d shell of Ca is projected on for the shares, and not for the counts.", "The d shell of Ca is wide enough to take in part of the neighbours' states, so its weight at the Fermi level can be too high.", "These states are calculated without spin–orbit coupling, which would split Au 5d and Sn 5p.", "The remaining notes are on the crystal's structure and ground state.", "r²SCAN puts grey tin, the reference for Sn, about 0.1 eV per atom too far below white tin, the metal (against the real difference in Mehl et al., arXiv:2010.07168). So a metal's formation energy can be about 0.1 eV too high for each Sn atom, as our fit to measured intermetallics also finds, with a wide scatter. That changes its energy above the hull only where elemental Sn is a competing phase."], "values": {"filled_shells": {"Ag 4d": {"electrons_per_atom": 9.8, "centre_eV": -5.15, "lower_mark_eV": -6.0, "upper_mark_eV": -4.1}, "Au 5d": {"electrons_per_atom": 9.7, "centre_eV": -5.07, "lower_mark_eV": -6.1, "upper_mark_eV": -3.7}, "Sn 5s": {"electrons_per_atom": 1.6, "centre_eV": -7.46, "lower_mark_eV": -9.9, "upper_mark_eV": -2.1}, "Sn 5p": {"electrons_per_atom": 3.2, "centre_eV": -3.02, "lower_mark_eV": -6.6, "upper_mark_eV": -0.5}}, "states_at_the_fermi_level_per_eV_per_atom": 0.35, "mean_states_per_eV_per_atom_in_ranges_from_the_fermi_level": {"−1.5 to 0 eV": 0.45, "−0.3 to 0 eV": 0.4, "0 to 0.3 eV": 0.34, "0 to 1.5 eV": 0.26}, "shares_at_the_fermi_level_percent": {"Sn 5p": 56, "Ca 3d": 15, "Au 5d": 8, "Sn 5s": 7, "Ag 4d": 2, "the rest": 12}, "states_at_the_fermi_level_per_eV_per_atom_of_its_element": {"Ca 3d": 0.27, "Ag 4d": 0.081, "Au 5d": 0.095, "Sn 5s": 0.06, "Sn 5p": 0.49}}, "structure": {"cell": {"a": 4.553, "c": 11.668}, "sites": [["Ca", "2g", 0, 0.5, 0.236], ["Ag", "1a", 0, 0, 0], ["Au", "1b", 0.5, 0.5, 0], ["Au", "2g", 0, 0.5, 0.641], ["Sn", "1c", 0.5, 0.5, 0.5], ["Sn", "1d", 0, 0, 0.5], ["Sn", "2g", 0, 0.5, 0.8665]], "relaxed_in": "r²SCAN", "starting_structure": "a calculated one from the Alexandria database"}, "ground_state": {"method": "r²SCAN", "program": "our DFT code", "energy_above_hull_meV_per_atom": 53, "magnetic_order": "none"}, "notes_on_the_results": {"notes": ["Within 1.5 eV of the Fermi level the density of states, per eV and atom and averaged over about 0.1 eV, is highest (0.50) at −0.90 eV. Within 1.5 eV of the Fermi level it is lowest (0.15) at +1.25 eV."]}, "run_times": {"this_property": ["Our DFT code, r²SCAN single point with density of states, 2 runs (10 atoms, 192 k-points, 1,350-point k-mesh for the density of states): 39 to 42 s each on 16 vCPUs (AMD EPYC).", "Of these, the runs added for the analysis of the shells (methods run: r²SCAN) used 11 vCPU-minutes.", "Of these, the runs added for the analysis of the Fermi level (methods run: r²SCAN) used 10 vCPU-minutes.", "A calculation may also rest on runs that weren't added for it."]}}